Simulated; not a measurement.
{"property": "migration barrier of a dopant or an impurity", "host": "GaP", "host_structure": "zinc-blende", "guest": "N", "defect": "interstitial N", "charge": 0, "unpaired_electrons": 1, "choice_of_charge": "A rough first look in r²SCAN tried the charges +3, +1, 0 and −1, and set aside +3, for which it had no lowest form that held its carriers. This one was taken as the lowest of the rest over part of the gap. It needn't be the stable one at a given Fermi level.", "definition": "The highest point of the lowest path that was found on which the guest can travel without end in at least one direction, counted from the defect's lowest form (a form is a relaxed local minimum), at a fixed charge and spin. As for diffusion in equilibrium, the path needn't pass through that form, though a guest that starts there has to get out of it first. The guest may take a host atom's site while that atom stays beside it (within 3.3 Å for the lowest form, unless the path has a lower one, and about 4.7 Å on the way, or 0.3 Å more in the larger cell). It leaves out the energy to form the defect, and any trapping at others.", "method": "Plane-wave PAW DFT in our DFT code, on the host's r²SCAN lattice, with the supercell fixed and all atoms free. Forms were relaxed from many starts and joined by climbing-image elastic bands, in r²SCAN at 420 eV, in 64 sites with 2×2×2 k-points. The search then went on from its low forms and hops in 216 sites with one mean-value k-point. In all it took 102 relaxations and 73 bands in r²SCAN. r²SCAN's barrier is from single points on the deciding structures, at 520 eV with 2×2×2 k-points. HSE06's adds to each of those the change from r²SCAN to HSE06 in the 64-site cell, where both relaxed the forms and the bands. HSE06 had no search of its own. The number of unpaired electrons was held, and a path on which it changes could be lower. There is no zero-point, thermal, spin–orbit or added dispersion term.", "known_errors": "Against measured barriers of interstitials, r²SCAN missed 13 in covalent semiconductors, mostly silicon, by 0.11 eV on average (at worst 0.75 too low); 5 of H, Li and He in TiO₂, SnO₂ and In₂O₃ by 0.42 eV on average (at worst 1.15 too low); and 10 loosely measured ones, most in nitrides, by 0.43 eV on average (at worst 1.15 too low). HSE06 did about as well. None was of a halogen or in HfO₂, ZrO₂ or Al₂O₃, and a measured barrier can include trapping or be along a harder direction. The search can miss a lower form or path. A second one, with other random starts and twice the effort, moved 3 of 97 barriers by over 0.1 eV. VASP, on the same structures, came within 0.02 eV of 18 r²SCAN barriers of closed-shell defects in hosts with a gap, on average, and 0.11 at worst.", "migration_barrier_eV": {"r2SCAN": 1.42, "HSE06": 1.44}, "r2SCAN_barrier_is_for_travel": "in all three dimensions", "directions": {"about": "These are r²SCAN's as relaxed, and those by extent count from form A. Directions and planes are in the conventional cell, and stand for their equivalents, which together may span more dimensions than one path does. All but the lowest had a lighter search, and so are upper bounds.", "r2SCAN_barriers_by_extent_of_travel_eV": {"in all three dimensions": 1.34}}, "path": {"about": "Structures and energies here are r²SCAN's as relaxed, before the final single points, and energies count from form A. A letter stands for all of a form's copies by symmetry, and a hop may be taken either way. Up to five of the lowest forms are listed, with those on the path. Other atoms than those named may lie well off their sites.", "forms": {"A": {"r2SCAN_energy_eV": 0.0, "is": "N between the sites. Nearest to the guest are 1 P at 1.62 Å and 2 Ga at 1.92 to 1.93 Å."}, "B": {"r2SCAN_energy_eV": 0.38, "is": "N between the sites. Nearest to the guest are 1 P at 1.61 Å and 1 Ga at 1.85 Å."}, "C": {"r2SCAN_energy_eV": 0.43, "is": "N between the sites. Nearest to the guest are 1 P at 1.62 Å and 1 Ga at 1.83 Å."}, "D": {"r2SCAN_energy_eV": 1.21, "is": "N between the sites. Nearest to the guest are 2 P at 1.68 to 1.82 Å and 1 Ga at 1.86 Å."}}, "hops": [{"hop": 1, "between": ["A", "B"], "largest_moves": "N by 0.8 Å", "r2SCAN_energies_along_it_eV": [-0.01, 0.06, 0.25, 0.39, 0.32]}, {"hop": 2, "between": ["B", "B"], "largest_moves": "N by 1.4 Å", "r2SCAN_energies_along_it_eV": [0.32, 0.36, 0.38, 1.02, 1.34, 0.81, 0.32], "is_the_highest": true, "its_moments_or_occupations_change_on_the_way": true}], "a_sequence_of_hops_that_repeats": [1, 2, 1], "at_the_highest_saddle": "Nearest to the guest are 2 P at 1.77 Å and 1 Ga at 1.84 Å."}, "r2SCAN_as_relaxed_by_sites_in_the_supercell_eV": {"64": 1.4, "216": 1.34, "64, for the larger cell's form and saddle": 1.4}, "structures": {"about": "The cells are the host's r²SCAN ones. The atoms are those within 4.5 Å of the guest, in Å from it, as r²SCAN relaxed them. The saddle needn't lie beside the lowest form.", "space_group": "F-43m (216)", "conventional_cell_ang": [[5.451, 0.0, 0.0], [0.0, 5.451, 0.0], [0.0, 0.0, 5.451]], "supercell_ang": [[0.0, -16.353, 0.0], [-16.353, 0.0, 0.0], [0.0, 0.0, -16.353]], "lowest_form": ["N 0.00 0.00 0.00", "P -0.01 -1.62 -0.01", "Ga 1.28 0.62 1.29", "Ga -1.29 0.62 -1.29", "P 2.78 1.82 -0.04", "P -0.04 1.82 2.78", "P 0.03 1.82 -2.79", "P -2.79 1.82 0.03", "Ga 1.47 -2.60 -1.48", "Ga -1.48 -2.60 1.47", "Ga 1.39 3.14 -1.39", "Ga -1.39 3.14 1.39", "P 2.59 -0.96 2.60", "P -2.60 -0.96 -2.60", "P 2.71 -1.02 -2.71", "P -2.71 -1.02 2.71", "Ga 4.08 0.35 -1.36", "Ga -1.36 0.35 4.08", "Ga 1.35 0.35 -4.09", "Ga -4.09 0.35 1.36", "P 0.00 4.46 0.00"], "highest_saddle": ["N 0.00 0.00 0.00", "P 1.23 1.20 -0.44", "P -1.20 -1.23 -0.44", "Ga 0.01 -0.01 1.84", "Ga -2.75 0.00 -1.69", "Ga 0.00 2.75 -1.69", "Ga 2.77 -0.02 -1.69", "Ga 0.02 -2.77 -1.69", "P -1.46 1.46 2.70", "P 1.48 -1.48 2.70", "P -1.37 1.37 -3.03", "P 1.40 -1.40 -3.03", "Ga -2.59 -2.62 1.05", "Ga 2.62 2.59 1.05", "Ga -2.70 2.70 1.09", "Ga 2.73 -2.73 1.09", "P -4.06 1.34 -0.26", "P -1.34 4.06 -0.26", "P 1.37 -4.09 -0.26", "P 4.09 -1.36 -0.26", "Ga 0.01 -0.01 -4.35"]}, "warnings_in_any_run_including_those_set_aside": {"cutoff_below_recommended": "The cutoff of 420 eV is below the recommended 500 eV.", "lost_moment": "An atom or the cell lost its initial magnetic moment.", "changed_spin": "The magnetic moment of an atom or the cell changed by 0.0 Bohr magnetons between two SCF runs.", "neb_electronic_states": "The barrier may be based on energies from two different electronic states.", "neb_end_point": "The first end point has a residual force of 0.229 eV/Å, so the barrier from this end point is underestimated.", "gap_may_close": "The band gap may be spurious or overestimated because this calculation uses exact exchange with too few k-points."}, "run_times": ["a first look at one charge, with several r²SCAN relaxations side by side, in our DFT code (65 atoms): 1,338 s on 16 vCPUs (AMD EPYC).", "a stretch of the search, which is many r²SCAN relaxations and elastic bands, in our DFT code, 10 runs (65 atoms): 1,077 to 6,589 s each on 16 vCPUs (AMD EPYC).", "r²SCAN single point, in our DFT code, 2 runs (65 atoms): 44 to 45 s each on 16 vCPUs (AMD EPYC).", "a stretch of the search, which is many r²SCAN relaxations and elastic bands, in our DFT code, 4 runs (217 atoms): 2,813 to 7,100 s each on 32 vCPUs (AMD EPYC).", "r²SCAN single point, at the higher cutoff and on the finer mesh, in our DFT code, 3 runs (217 atoms): 758 to 769 s each on 16 vCPUs (AMD EPYC).", "relaxations in r²SCAN and then in HSE06, in our DFT code (65 atoms): 476 s on 16 vCPUs (AMD EPYC).", "elastic bands in r²SCAN and then in HSE06, with their ends' relaxations, in our DFT code, 2 runs (65 atoms): 2,681 to 3,094 s each on 16 vCPUs (AMD EPYC).", "elastic bands in r²SCAN and then in HSE06, with their ends' relaxations, in our DFT code, 2 runs (65 atoms): 1,975 to 3,304 s each on 32 vCPUs (AMD EPYC).", "HSE06 single point, in our DFT code (65 atoms): 342 s on 16 vCPUs (AMD EPYC)."]}